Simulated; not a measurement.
{"formula": "La3AlVS7", "space_group": "P6_3", "property": "Bader charges", "method": {"name": "r²SCAN, with Bader's analysis of the density", "program": "our DFT code", "known_error": "In our tests on over 100 crystals, our DFT code's and VASP's mean charges of an element differed by 0.01 e in the median, and by about 0.3 e at most, in perchlorates, where our DFT code's match a calculation with all the electrons."}, "notes": ["Sites are numbered by element in the order of the structure's list, and are given only where an element's atoms differ by 0.05 e or more.", "A Bader charge is not an oxidation state: in a salt it's usually smaller, and in an alloy it also counts how the atoms share the space.", "Our own script averages the atoms' charges, and gives any maximum of the density on a bond between two like atoms of a non-metal or metalloid to those atoms.", "The remaining notes are on the crystal's structure and ground state.", "r²SCAN can choose the wrong magnetic order, or give one to a crystal that really has none."], "caution": "The crystal's structure or ground state is in some doubt; see the notes after the results.", "structure": {"cell": {"a": 10.169, "c": 6.151}, "sites": [["La", "6c", 0.1444, 0.3754, 0], ["Al", "2b", "1/3", "2/3", 0.4223], ["V", "2a", 0, 0, 0.3134], ["S", "2b", "1/3", "2/3", 0.7834], ["S", "6c", 0.0896, 0.2273, 0.5657], ["S", "6c", 0.1006, 0.5795, 0.2786]], "relaxed_in": "r²SCAN", "starting_structure": "a calculated one from the Materials Project"}, "values": {"mean_charges_e": {"La": 1.95, "Al": 2.35, "V": 1.29, "S": -1.36}, "charges_of_unlike_sites_e": {"S1": -1.42, "S2": -1.29, "S3": -1.4}, "mean_basin_volumes_Å3": {"La": 20.8, "Al": 5.0, "V": 10.8, "S": 28.2}}, "ground_state": {"method": "r²SCAN", "program": "our DFT code", "energy_above_hull_meV_per_atom": 0, "magnetic_order": "antiferromagnetic"}, "notes_on_the_results": {"notes": ["The remaining notes are on the crystal's structure and ground state.", "Without a U, the gap in r²SCAN of a compound with moments on an open d shell can be several times too narrow."]}, "run_times": {"this_property": ["Our DFT code, r²SCAN single point with Bader charges (24 atoms, 96 k-points, spin-polarised): 1.8 min on 16 vCPUs (Intel Xeon)."]}}